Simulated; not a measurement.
{"formula": "Hf2ZrC3", "space_group": "P-3m1", "property": "plasma frequency and Fermi velocity", "method": {"name": "r²SCAN", "program": "The DFT code and BoltzTraP2 26.3.1", "known_error": "In our tests on 28 metals, its plasma frequencies missed the measured ones by 13% in the median and were mostly too high, most of all in the magnets Fe and FeSn, at 1.7 and 2.6 times the measured."}, "notes": ["BoltzTraP2 interpolated the bands from 303 irreducible k-points. The sums over the Fermi surface are at 300 K, without spin–orbit coupling. The plasma frequency is Drude's, unscreened. All electrons are taken to have one mean free path λ, which isn't calculated. Correlations that make electrons heavier are left out."], "structure": {"cell": {"a": 3.298, "c": 8.08}, "sites": [["Hf", "2d", "1/3", "2/3", 0.3346], ["Zr", "1a", 0, 0, 0], ["C", "1b", 0, 0, 0.5], ["C", "2d", "1/3", "2/3", 0.8301]], "relaxed_in": "r²SCAN", "starting_structure": "a calculated one from the Open Quantum Materials Database"}, "values": {"plasma_frequency_eV": 3.52, "rms_fermi_velocity_1e5_m_per_s": 7.06, "resistivity_times_mean_free_path_1e-16_ohm_m2": 29.3, "lowest_plasma_frequency_eV": 3.49, "highest_plasma_frequency_eV": 3.53, "resistivity_times_mean_free_path_along_best_axis_1e-16_ohm_m2": 29.1, "resistivity_times_mean_free_path_along_worst_axis_1e-16_ohm_m2": 29.8}, "ground_state": {"method": "r²SCAN", "program": "dft", "energy_above_hull_meV_per_atom": 3, "magnetic_order": "none"}, "notes_on_the_results": {"notes": ["The plasma frequency is 3.53 eV in the ab plane and 3.49 along c, with a root mean square of 3.52. On their own k-mesh, these sums have 0.12 states per eV and atom at the Fermi level.", "The resistivity times λ is 29.1 × 10⁻¹⁶ Ω m² in the ab plane and 29.8 along c, with a harmonic mean of 29.3."]}, "run_times": {"this_property": ["r²SCAN single point with band energies, 3 runs (6 atoms, 576 k-points): from 10 s (bands at 119 k-points) to 14 s (bands at 320 k-points) on 4 vCPUs (AMD EPYC), summing to 38 s.", "BoltzTraP2, band interpolation and Boltzmann transport, 2 runs (6 atoms, 4 bands): 9 s (303 irreducible k-points) and 10 s (119 irreducible k-points) on 4 vCPUs (AMD EPYC).", "Together these used 3.8 vCPU-minutes."]}}